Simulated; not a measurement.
{"subject": "Diffusion of one Au adatom on W(110) under 3% of biaxial tension", "series": ["Adatoms on W(110) under 3% of biaxial tension, in which the adatom changes", "Au adatoms on W(110), under strain, in which the biaxial strain changes"], "substrate": "The cell has W₆₄ and one adatom, in 11.28 × 11.28 Å at 109°, and is 22.2 Å high. It was cut from the bcc crystal (a = 3.162 Å in r²SCAN+rVV10), with close-packed rows along x, and its lowest 32 atoms are held. The clean slab was relaxed in each semilocal method, also from one random shake, which found nothing lower by over 0.02 eV. No other reconstruction was tried, whatever the real face does.", "method": {"r²SCAN+rVV10": "Plane-wave PAW in the DFT code, with a cutoff of 450 eV (the middle of a smooth one), 3 × 3 k-points centred on Γ, Gaussian smearing of 0.15 eV extrapolated to zero, and a dipole correction. Sites and saddles were run without spin, unless a test of each found a lower magnetic state. Each site and saddle is converged to 0.03 eV/Å on DFT's own forces, and each saddle's DFT curvature along its path is negative or nearly zero, unless a doubt says otherwise. Forces had an SCF tolerance of 1e-6 eV an atom, which is looser than the default. Each energy had the default, and the program's search for lower electronic states.", "PBEsol": "Converged in the same way at its own lattice constant (-0.2%), with a cutoff of 420 eV. Its points began at r²SCAN+rVV10's, and it had no search of its own for other sites or paths.", "RPBE": "Converged in the same way at its own lattice constant (+1.1%), with a cutoff of 420 eV. Its points began at r²SCAN+rVV10's, and it had no search of its own for other sites or paths.", "search": "The learned potential PET-MAD-S v1.6.0 and then PET-OMat-S v1.0.0, corrected to this case's 7 r²SCAN+rVV10 points, proposed the structures. From 6 unlike places it found 1 site and traced 2 paths between sites, and 3 exchanges with one surface atom, of which DFT followed the lowest if it came within about 0.6 eV of the hops. Every energy here is DFT's, but which sites a saddle joins, and the stability of each point in other directions, rest on that corrected potential. An exchange that DFT didn't follow can still end far below the adatom's lowest site.", "left_out": "The energies have no zero-point or thermal part, and no spin–orbit coupling. The cell is neutral, and the surface has no defects but those named."}, "known_errors": ["No measurement on a strained, capped, alloyed or partly covered metal was compared. Against 87 measured barriers on flat faces, mostly of metals, r²SCAN+rVV10's median error is 26% (0.08 eV), more often too high than too low, which misses our mark of 20%. Between cases that share an adatom or a substrate and differ by over 0.1 eV, it has the right order in 169 of 186 pairs, with a mean error of 47% of the mean difference. The measurements have errors too, and those of different laboratories sometimes differ severalfold. On the 67 that all three have, the median errors are 25% in r²SCAN+rVV10, 26% in PBEsol and 19% in RPBE.", "Against 26 measured adsorption energies of metal atoms, nearly all on metals, r²SCAN+rVV10's median error is 26% (0.53 eV; always guessing the measured median gives 15%), and it binds too strongly in 21. That misses our mark of 10%.", "A harder search from other starts, begun on another potential, was made for 24 random cases of this sort. It changed none of 31 barriers by over 0.03 eV, and 2 more had a value in only one of the searches. Rearranged structures are only met by chance, and it met one over 0.1 eV below the usual search's lowest in 1 of those cases. In one its lowest site was 1.6 eV (20%) higher.", "In 15 random cases on flat metals, two more layers with a finer k-mesh and more vacuum changed barriers by a mean of 0.01 eV (2% of their mean size) and at most 0.03 eV, and adsorption energies by a mean of 0.04 eV (1% or less of their mean size) and at most 0.14 eV. In 1 case the larger cell gave no barrier. In one more the two cells' lowest sites were unlike structures, 2.8 eV apart.", "In 11 random cases on flat metals, a wider cell changed barriers by a mean of 0.01 eV (3% of their mean size) and at most 0.07 eV, and adsorption energies by a mean of 0.04 eV (1% of their mean size) and at most 0.11 eV. In one more the two cells' lowest sites were unlike structures, 1.1 eV apart."], "meanings": "An adsorption energy is from the clean slab and the free atom, and is negative where the atom binds. A barrier for hopping is the highest saddle on the lowest route that was found from the adatom's lowest site to a copy of it, less that site's energy. A structure counts as rearranged, and not as a site, if an atom of the slab has left its place, or if the adatom lies over 2 Å below where it would touch the slab from above (by covalent radii).", "energies_eV": {"barrier for hopping, in the easiest direction": {"r²SCAN+rVV10": 0.265, "PBEsol": 0.27, "RPBE": 0.189}, "adsorption energy": {"r²SCAN+rVV10": -4.307, "PBEsol": -4.226, "RPBE": -3.272}}, "agreement_between_methods": ["The barrier for hopping spans 0.081 eV among these 3 methods, or 34% of their mean size.", "The adsorption energy spans 1.035 eV among these 3 methods, or 26% of their mean size.", "They agree on the sign of each energy that more than one of them gives."], "rates_per_second": {"about": "At 25, 100, 250 and 400 °C, for crossing one copy of that saddle from the site that its barrier counts from, by transition-state theory with no tunnelling or recrossing. Every method takes r²SCAN+rVV10's prefactors, which treat the adatom alone, on a held slab, as a quantum harmonic oscillator. The prefactors haven't been checked against measurements, and an error of 0.1 eV in a barrier changes a rate 49-fold at 25 °C and 5.6-fold at 400 °C.", "hopping, in the easiest direction": {"prefactor": "1.0e12, 1.0e12, 1.0e12, 1.0e12 (from vibrations of 1.2, 1.9 and 3.4 THz at the site, and 2.1 and 3.6 THz across the saddle)", "r²SCAN+rVV10": "3.5e7, 2.8e8, 2.9e9, 1.1e10", "PBEsol": "2.9e7, 2.4e8, 2.6e9, 1.0e10", "RPBE": "6.7e8, 2.9e9, 1.6e10, 4.0e10", "fastest_over_slowest": "23, 12, 6, 4"}}, "routes_in_r²SCAN+rVV10": {"barrier for hopping, in the easiest direction": "Routes of this height span the whole plane. On the corrected potential one of them has 2 moves, of 1.0 and 2.1 Å, and advances by (-0.9, 2.7) Å."}, "sites_and_saddles_in_r²SCAN+rVV10": {"lowest site": {"place": "0.3 Å from a threefold site", "nearest_neighbours_A": "2 W at 2.69, 1 W at 2.74", "height_over_the_clean_slab's_outermost_atom_A": 2.03, "most_displaced_atom_of_the_slab": "W, by 0.08 Å", "adatom's_Bader_charge_e": -0.59, "adatom's_Hirshfeld_moment_muB": 0.0, "change_in_the_work_function_eV": -0.14, "atoms_around_the_adatom_A": "Au 0.00 0.00 0.00; W 0.57 1.68 -2.01; W -1.40 -1.10 -2.01; W 1.54 -1.09 -1.99; W -2.29 1.62 -2.01; W -0.39 0.27 -4.10"}, "saddle of the hop": {"energy_over_the_lowest_site_eV": 0.265, "place": "a short bridge", "nearest_neighbours_A": "2 W at 2.62", "height_over_the_clean_slab's_outermost_atom_A": 2.16, "most_displaced_atom_of_the_slab": "W, by 0.08 Å", "adatom's_Bader_charge_e": -0.54, "adatom's_Hirshfeld_moment_muB": 0.0, "change_in_the_work_function_eV": -0.17, "adatom's_rough_share_of_the_motion_along_the_path": 0.99, "atoms_around_the_adatom_A": "Au 0.00 0.00 0.00; W -1.49 0.01 -2.15; W 1.49 -0.01 -2.15; W -0.47 -2.68 -2.15; W 0.47 2.68 -2.15; W -2.36 2.67 -2.15; W 2.36 -2.67 -2.15"}}, "clean_surface": {"work_function_eV": {"r²SCAN+rVV10": 4.85, "PBEsol": 4.8, "RPBE": 4.55}, "top_layer's_d_band_centre_from_the_Fermi_level_eV": {"r²SCAN+rVV10": {"W": 0.07}}}, "free_atom": {"moment_muB": {"r²SCAN+rVV10": 1.0, "PBEsol": 1.0, "RPBE": 1.0}}, "run_times": ["r²SCAN+rVV10 relaxation of a bulk metal in the DFT code (1 atoms): 9 s on 8 vCPUs (AMD EPYC).", "r²SCAN+rVV10 relaxation of a clean slab (64 atoms): 387 s on 16 vCPUs (AMD EPYC).", "search for sites and paths on the learned potential PET-MAD-S v1.6.0 (65 atoms): 94 s on 8 vCPUs (Intel Xeon).", "r²SCAN+rVV10 single points that steer the search in the DFT code (65 atoms): 13 s on one H100.", "search for sites and paths on the learned potential PET-OMat-S v1.0.0, corrected to the DFT points so far, 2 runs (65 atoms): 85 to 134 s each on 8 vCPUs (AMD EPYC).", "r²SCAN+rVV10 points that settle a minimum, and its search for lower states, in the DFT code (65 atoms): 35 s on one H100.", "r²SCAN+rVV10 points that settle a saddle, and its search for lower states, in the DFT code (65 atoms): 52 s on one H100.", "r²SCAN+rVV10 single point of a clean slab, with the search for lower states, in the DFT code (64 atoms): 811 s on 16 vCPUs (Intel Xeon).", "r²SCAN+rVV10 states of a free atom in the DFT code (1 atoms): 21 s on 8 vCPUs (AMD EPYC).", "r²SCAN+rVV10 single points for the adatom's vibrations in the DFT code, 2 runs (65 atoms): 27 to 28 s each on one H100.", "PBEsol relaxation of a bulk metal in the DFT code (1 atoms): 8 s on 8 vCPUs (AMD EPYC).", "PBEsol relaxation of a clean slab, 2 runs (64 atoms): 20 to 214 s each on 16 vCPUs (AMD EPYC).", "PBEsol single point of a clean slab, with the search for lower states, in the DFT code (64 atoms): 203 s on 16 vCPUs (AMD EPYC).", "PBEsol states of a free atom in the DFT code (1 atoms): 10 s on 8 vCPUs (AMD EPYC).", "PBEsol points that settle a minimum, and its search for lower states, in the DFT code (65 atoms): 25 s on one H100.", "PBEsol points that settle a saddle, and its search for lower states, in the DFT code (65 atoms): 31 s on one H100.", "RPBE relaxation of a bulk metal in the DFT code (1 atoms): 7 s on 8 vCPUs (AMD EPYC).", "RPBE relaxation of a clean slab, 2 runs (64 atoms): 21 to 214 s each on 16 vCPUs (AMD EPYC).", "RPBE single point of a clean slab, with the search for lower states, in the DFT code (64 atoms): 213 s on 16 vCPUs (AMD EPYC).", "RPBE states of a free atom in the DFT code (1 atoms): 9 s on 8 vCPUs (AMD EPYC).", "RPBE points that settle a minimum, and its search for lower states, in the DFT code (65 atoms): 30 s on one H100.", "RPBE points that settle a saddle, and its search for lower states, in the DFT code (65 atoms): 36 s on one H100."]}